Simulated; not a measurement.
{"material": "amorphous Zn₆₆In₁₇W₁₇ oxide", "family": "amorphous oxide semiconductors", "design": {"base": "Zn", "second": "In", "second_percent": 17, "third": "W", "third_percent": 17, "fourth": null, "fourth_percent": 0}, "nominal_atomic_percent": {"In": 7.01, "O": 58.76, "W": 7.01, "Zn": 27.22}, "method": "One cell of this glass, which learned potentials quenched from the melt and DFT then relaxed. One cell's values scatter about the glass's. Springs kept the hot anions from pairing. So fast a quench leaves more disorder than a real glass has, and the composition may really crystallise or unmix. VASP then calculated the cells in r²SCAN+rVV10 at one k-point, without spin. A cell counts as relaxed if no force is over 0.15 eV/Å. A learned potential proposes how the ions follow a strain or a field, and directions in which it slides are pinned. That can leave one cell's modulus a fifth too high. The moduli are Voigt's averages, an upper bound. Neighbours are counted within 1.32 times the cation's usual distance to its three nearest anions, and their means are over the cations. The mean bond length averages each kind of bond's median. The formation energy is from the elements' crystals and molecules, whose runs had their own cutoff and k-meshes, with no correction. The electrons' responses are plain r²SCAN's. ε∞ is from our DFT code, by perturbation theory on a 3×3×3 mesh, with the cells as VASP had relaxed them. The ions' part of κ is VASP's, with Born charges from a finite field at one k-point. The spectrum is VASP's, of independent electrons on a 3×3×3 mesh, with the empty bands raised by HSE06's shift. Tauc's line is fitted where α is 30,000 to 200,000 per cm, and no gap is given where it ends well below the cells' lowest transitions. The index is at 633 nm, from our DFT code's ε∞, with that spectrum's dispersion.", "check_against_measurements": {"summary": "Against measurements on dense films and bulk glasses of oxides and oxynitrides, this method's mean error, and its root-mean-square error in a change, were: density 1% low and 5% (45 cases); Young's modulus 18% low and 21% (29 cases); index 1% high and 3% (34 cases); dielectric constant κ 3% low and 37% (76 cases); Tauc gap 13% low and 23% (31 cases, and 1 with no value). Over amorphous materials of all sorts, they were 1% high and 2% for 50 bond lengths, and 1% high and 13% for 53 coordination numbers. No formation energy or thermal conductivity was compared. Those cases had ε∞ from VASP's finite field at one k-point, so the index and κ with our DFT code's ε∞ haven't been compared with measurements.", "properties": {"density": {"bar": "met", "least_change_taken_as_resolved": "12%"}, "Young's modulus": {"bar": "missed, with an error in a change of 21% (23% among films), against a bar of 11% and 64% for predicting no change", "least_change_taken_as_resolved": "26%"}, "refractive index": {"bar": "missed, with an error in a change of 4.1% among films, against a bar of 3.5% and 19% for predicting no change", "least_change_taken_as_resolved": "7%"}, "dielectric constant κ": {"bar": "missed, with an error in a change of 37% (45% among films), against a bar of 15% and 90% for predicting no change", "least_change_taken_as_resolved": "57%"}, "mean bond length": {"bar": "missed, with an error in a change of 2.7% among films, against a bar of 2% and 22% for predicting no change", "least_change_taken_as_resolved": "4%"}, "mean coordination number": {"bar": "missed, with an error in a change of 13% (15% among films), against a bar of 10% and 69% for predicting no change", "least_change_taken_as_resolved": "17%"}}}, "atoms_in_the_cell": {"In": 6, "O": 57, "W": 7, "Zn": 27}, "density_g_per_cm3": 6.247, "youngs_modulus_gpa": 90.111, "mean_coordination": 4.6, "mean_bond_length_angstrom": 1.995, "formation_energy_ev_per_atom": -1.796, "static_dielectric_constant": 15.638, "refractive_index": 2.082, "tauc_gap_ev": 3.3, "bulk_modulus_gpa": 91.055, "shear_modulus_gpa": 33.748, "electronic_dielectric_constant": 4.131, "hse06_gap_between_levels_at_gamma_ev": 3.233, "failures": [], "structure_from_the_learned_potential": {"cubic_cell_side_angstrom": 10.769, "positions_angstrom": {"In": [[9.365, 0.682, 4.547], [5.823, 3.707, 8.143], [6.532, 3.22, 4.639], [5.631, 7.449, 0.468], [9.479, 3.15, 6.868], [9.33, 5.675, 4.152]], "O": [[4.461, 4.451, 9.5], [7.508, 9.949, 4.266], [3.391, 7.004, 4.618], [10.336, 4.37, 5.378], [2.495, 0.587, 5.49], [10.217, 10.351, 3.006], [5.898, 8.046, 2.571], [4.657, 9.606, 4.635], [9.723, 4.923, 2.158], [8.056, 1.987, 5.474], [1.14, 0.658, 8.39], [2.601, 8.974, 6.653], [1.957, 9.257, 3.74], [3.646, 10.671, 9.563], [0.2, 7.919, 1.202], [3.644, 8.386, 0.833], [9.423, 2.162, 2.674], [4.652, 5.763, 0.975], [4.601, 1.778, 4.323], [0.005, 1.792, 5.665], [9.101, 1.446, 8.151], [7.876, 9.67, 1.394], [7.855, 4.398, 7.767], [5.841, 9.093, 9.977], [7.682, 4.295, 0.11], [2.252, 4.575, 5.164], [4.713, 0.049, 6.972], [0.734, 6.917, 7.136], [2.115, 5.687, 10.36], [5.779, 2.457, 6.48], [5.207, 0.28, 1.213], [2.302, 3.058, 10.341], [0.352, 6.932, 4.116], [6.205, 7.672, 5.77], [7.247, 6.915, 8.25], [7.185, 10.189, 7.444], [9.972, 6.073, 9.879], [1.597, 2.393, 2.963], [7.755, 1.785, 0.74], [2.447, 0.069, 1.35], [2.373, 4.756, 2.02], [7.267, 3.785, 2.65], [5.449, 5.318, 6.75], [10.604, 0.444, 0.422], [0.536, 3.763, 8.026], [4.508, 3.142, 1.208], [8.662, 7.48, 3.055], [7.461, 5.088, 5.039], [10.149, 9.835, 6.015], [3.294, 2.646, 7.12], [9.449, 9.002, 9.146], [4.839, 4.304, 3.866], [10.256, 3.242, 0.25], [6.009, 1.801, 9.133], [7.663, 7.064, 0.231], [8.797, 6.949, 5.981], [1.424, 8.582, 9.611]], "W": [[8.589, 3.337, 1.349], [3.139, 8.768, 4.955], [3.832, 10.188, 0.519], [3.367, 4.419, 0.15], [7.465, 8.795, 2.865], [7.118, 6.352, 6.505], [4.008, 1.401, 6.017]], "Zn": [[3.515, 2.99, 3.024], [1.939, 2.423, 8.471], [4.083, 5.223, 5.413], [0.679, 3.743, 1.829], [10.751, 7.459, 8.747], [7.252, 1.381, 7.324], [7.661, 8.489, 9.55], [0.219, 8.552, 3.022], [9.01, 0.462, 1.508], [8.142, 5.548, 9.438], [10.342, 1.434, 9.6], [10.727, 9.406, 10.635], [9.465, 6.63, 0.977], [2.264, 9.778, 8.419], [5.63, 10.622, 8.775], [5.654, 4.707, 2.165], [0.84, 0.297, 6.505], [1.013, 3.081, 4.702], [1.913, 7.443, 0.336], [10.56, 7.928, 5.856], [1.944, 5.86, 3.65], [5.84, 1.956, 0.276], [0.856, 0.762, 2.226], [6.233, 9.628, 5.871], [1.009, 5.162, 6.598], [0.374, 4.593, 9.752], [9.145, 10.189, 7.657]]}}, "structure_relaxed_by_dft": {"cubic_cell_side_angstrom": 10.734, "positions_angstrom": {"In": [[9.316, 0.663, 4.54], [5.792, 3.712, 8.13], [6.51, 3.205, 4.614], [5.584, 7.421, 0.464], [9.442, 3.155, 6.84], [9.298, 5.654, 4.135]], "O": [[4.435, 4.485, 9.455], [7.467, 9.956, 4.26], [3.387, 6.997, 4.551], [10.313, 4.359, 5.357], [2.495, 0.616, 5.436], [10.149, 10.299, 2.996], [5.856, 7.968, 2.584], [4.651, 9.608, 4.576], [9.701, 4.911, 2.135], [8.028, 1.988, 5.464], [1.123, 0.625, 8.363], [2.573, 8.964, 6.577], [1.943, 9.271, 3.658], [3.645, 10.665, 9.504], [0.211, 7.879, 1.198], [3.616, 8.355, 0.847], [9.383, 2.17, 2.684], [4.602, 5.747, 0.972], [4.646, 1.756, 4.283], [10.72, 1.776, 5.646], [9.072, 1.474, 8.143], [7.811, 9.606, 1.384], [7.822, 4.412, 7.729], [5.779, 9.073, 9.963], [7.649, 4.219, 0.06], [2.259, 4.547, 5.144], [4.712, 0.04, 6.934], [0.782, 6.886, 7.135], [2.06, 5.606, 10.318], [5.752, 2.462, 6.468], [5.198, 0.268, 1.236], [2.365, 2.954, 10.305], [0.364, 6.902, 4.113], [6.22, 7.658, 5.689], [7.202, 6.937, 8.225], [7.18, 10.157, 7.457], [9.91, 6.075, 9.837], [1.596, 2.358, 2.961], [7.723, 1.756, 0.783], [2.435, 0.081, 1.305], [2.368, 4.715, 2.006], [7.245, 3.836, 2.637], [5.427, 5.328, 6.743], [10.575, 0.445, 0.433], [0.536, 3.721, 7.999], [4.504, 3.135, 1.226], [8.631, 7.469, 3.074], [7.442, 5.062, 5.03], [10.116, 9.797, 5.998], [3.294, 2.645, 7.092], [9.426, 8.986, 9.145], [4.816, 4.296, 3.873], [10.234, 3.228, 0.241], [5.994, 1.819, 9.119], [7.611, 7.019, 0.232], [8.804, 6.897, 6.0], [1.453, 8.535, 9.582]], "W": [[8.554, 3.335, 1.362], [3.127, 8.766, 4.875], [3.832, 10.153, 0.497], [3.349, 4.37, 0.153], [7.404, 8.765, 2.881], [7.1, 6.336, 6.489], [4.02, 1.406, 5.98]], "Zn": [[3.513, 2.944, 3.026], [1.952, 2.378, 8.445], [4.073, 5.24, 5.4], [0.685, 3.696, 1.811], [10.713, 7.446, 8.719], [7.232, 1.394, 7.328], [7.623, 8.495, 9.522], [0.187, 8.508, 3.023], [8.971, 0.427, 1.5], [8.079, 5.556, 9.423], [10.308, 1.488, 9.605], [0.007, 9.385, 10.608], [9.43, 6.622, 0.972], [2.273, 9.724, 8.374], [5.612, 10.604, 8.748], [5.609, 4.757, 2.199], [0.862, 0.29, 6.464], [1.008, 3.059, 4.687], [1.922, 7.373, 0.34], [10.55, 7.896, 5.86], [1.946, 5.821, 3.619], [5.827, 1.954, 0.302], [0.862, 0.725, 2.231], [6.218, 9.602, 5.873], [1.03, 5.133, 6.581], [0.329, 4.592, 9.697], [9.155, 10.193, 7.667]]}}, "run_times": ["r²SCAN response to a field in our DFT code, 4 runs (97 to 104 atoms): 28 to 32 s each on one H100."]}